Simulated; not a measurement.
{"formula": "BaB6", "space_group": "Pm-3m", "property": "the elastic constants, and the bulk, shear and Young's moduli, in a hybrid", "method": {"name": "small strains in a hybrid, starting from the crystal as relaxed in PBE0", "program": "dft", "run_in": "PBE0", "as_run": ["The DFT code strained the relaxed crystal in PBE0. Its stresses are corrected for a coarse k-mesh by runs of r²SCAN. r²SCAN has next to no gap there, so that correction is rough. With unscreened exchange a metal's shear constants may be further off."], "in_general": "The crystal is strained slightly along each independent direction, in the hybrid that relaxed it and its own magnetic order. Each cell's atoms are relaxed on a coarse k-mesh, and r²SCAN's change of stress on a fine one corrects for that, except in a magnetic or correlated insulator, or where a strain nearly closes r²SCAN's gap. The moduli are Hill's means at 0 K. The DFT code relaxes the crystal and each strained cell's atoms, and gives the stresses. Our own scripts combine them and fit the constants."}, "caution": "Some of these results are doubtful; see the notes after them.", "values": {"bulk_modulus_in_GPa": 153, "shear_modulus_in_GPa": 140, "Young's_modulus_in_GPa": 322}, "structure": {"cell": {"a": 4.256}, "sites": [["Ba", "1a", 0, 0, 0], ["B", "6f", 0.2062, 0.5, 0.5]], "relaxed_in": "PBE0", "starting_structure": "a measured one from the Crystallography Open Database"}, "notes_on_the_results": {"notes": ["The DFT code strained the relaxed crystal in PBE0. Its stresses are corrected for a coarse k-mesh by runs of r²SCAN. r²SCAN has next to no gap there, so that correction is rough. With unscreened exchange a metal's shear constants may be further off.", "Elastic constants in GPa (atoms relaxed under strains of about 2%): C₁₁ = 409, C₁₂ = 24.8, C₄₄ = 113.", "A polycrystal, by Hill's mean: bulk modulus 153 GPa, shear modulus 140 GPa, Young's modulus 322 GPa, Poisson's ratio 0.15.", "With 256 k-points on the coarse mesh in place of 128, the bulk and shear moduli are 153 and 140 GPa, and single strains' stiffnesses move by up to 1%.", "Held at the hybrid's lattice and not its own, and with its atoms relaxed, r²SCAN gives a bulk modulus of 155 GPa and a shear modulus of 142 GPa."], "on_the_method": {"caveats": ["With 256 k-points on the coarse mesh in place of 128, the bulk and shear moduli are 153 and 140 GPa, and single strains' stiffnesses move by up to 1%."]}}, "run_times": {"this_calculation": ["r²SCAN relaxation in a fixed cell for the elastic constants, 3 runs (7 atoms, 16×16×16 k-mesh): from 10 s to 41 s (both of those: 5 steps) on 16 vCPUs (AMD EPYC), summing to 78 s.", "PBE0 relaxation in a fixed cell for the elastic constants, 2 runs (7 atoms, 128 k-points, 3 steps): 25 to 64 s each on 16 vCPUs.", "r²SCAN single point for the elastic constants, 4 runs (7 atoms): from 2 s (128 k-points) to 2 s (256 k-points) on 4 vCPUs, summing to 8 s.", "r²SCAN single point for the elastic constants, 2 runs (7 atoms, 16×16×16 k-mesh): 5 to 6 s each on 16 vCPUs (AMD EPYC).", "PBE0 single point for the elastic constants, 2 runs (7 atoms, 256 k-points): 26 to 35 s each on 16 vCPUs.", "Together these used 64 vCPU-minutes."]}}